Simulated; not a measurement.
{"formula": "RhZn5", "space_group": "P-62m", "property": "optical response and colour of a metal", "method": {"name": "r²SCAN", "program": "dft", "known_error": "In our tests on 21 metals, its reflectance near 633 nm missed the measured one by 4 percentage points in the median, but by 19 to 28 in copper, TiN and AuAl₂, and in an earlier test by 38 in VN."}, "notes": ["The spectrum is that of independent particles, without local fields or spin–orbit coupling. The free electrons' damping isn't calculated, but taken as 0.1 eV. The transitions between bands are smeared by 0.1 eV, and their lifetimes, which would smooth peaks and dips, are left out.", "A reflectance is a flat surface's at normal incidence, and the colour is that of its mirror reflection in daylight. They and ε are means over polarisations. The film is free-standing and has that mean ε, and the sunlight is AM1.5G. The sphere is far smaller than the wavelength, and a value for a range is a mean over photon energy. The dip is the lowest clear local minimum from 390 to 750 nm, and its place is only rough.", "The lowest plasmon is taken as the first energy at which ε₁ rises through zero with an ε₂ under 2, or under 5 if that zero is sharp. The strongest peak of energy loss can lie far higher. Over 8 eV ε₁ often grazes zero, so the plasmon can be many eV wide, and another zero could have counted. Its energy hasn't been tested against measurement."], "values": {"unscreened_plasma_energy_of_free_electrons_eV": 6.97, "least_unscreened_plasma_energy_over_polarisations_eV": 6.37, "polarisation_of_plasmon_and_onset": "along c", "lowest_plasmon_eV": 13.84, "interband_onset_eV": null, "reflectance_percent": {"450 nm": 44, "550 nm": 51, "633 nm": 63, "650 nm": 64}, "permittivity_at_633_nm": {"ε1": -8.3, "ε2": 13}, "dip_in_reflectance": {"wavelength_nm": 470, "reflectance_percent": 44}, "interband_ε2": {"0.5 eV": 50, "0.75 eV": 49, "1 eV": 36, "1.25 eV": 19, "1.5 eV": 17, "2 eV": 12, "3 eV": 17, "5 eV": 6.4}, "plasmonic_quality_−ε1/ε2_at_633_nm": 0.65, "colour_CIELAB": {"L*": 78, "a*": 6, "b*": 8, "C*": 10}, "sunlight_absorbed_by_an_opaque_piece_percent": 32, "daylight_through_a_10_nm_film_percent": 35, "width_of_hyperbolic_range_eV": 0.0, "absorption_of_a_small_sphere_in_water_um2_per_um3": {"400 to 700 nm": 18, "700 to 1350 nm": 4.0}, "mean_interband_ε2_from_800_to_2500_nm": 34}, "structure": {"cell": {"a": 4.717, "c": 4.247}, "sites": [["Rh", "1a", 0, 0, 0], ["Zn", "2c", "1/3", "2/3", 0], ["Zn", "3g", 0.3313, 0, 0.5]], "relaxed_in": "r²SCAN", "starting_structure": "a calculated one from the Alexandria database"}, "ground_state": {"method": "r²SCAN", "program": "dft", "energy_above_hull_meV_per_atom": 60, "magnetic_order": "none"}, "notes_on_the_results": {"notes": ["The free electrons' plasma energy is 6.97 eV (6.4 across c and 8.0 along c). The plasmon is given for light polarised along c, where the crystal conducts best. With the transitions between bands, the lowest plasmon lies at 13.84 eV, where that polarisation's ε₁ rises through zero and ε₂, with the free electrons' part, is 1.2.", "Up to 8 eV, the mean ε₂ of the transitions between bands has a local peak of 17 at 3.2 eV. For light polarised along c, the ε₂ of the transitions between bands is already over 1 at 0.3 eV, the lowest energy that is looked at, so no onset is given. A clear window, in which it stays under 1 just above the plasmon, is looked for only where the plasmon lies under 5 eV.", "At 633 nm, depending on the polarisation, it reflects 61% across c and 65% along c, a contrast of 3 points by the unrounded values.", "Between 0.5 and 5 eV, a small sphere of it in water absorbs with its most prominent peak at 2.28 eV, where its cross-section for each volume is 21 μm² per μm³ and ε is −1.1 + 10i for the polarisation that absorbs most. By 5 eV that cross-section has risen further, to 83. The sphere's plasmon needs ε₁ near −3.5 and a small ε₂.", "From 2.34 eV to 3.27 eV, ε₁ is negative for one polarisation and positive for another. But to count as hyperbolic it has to be larger in size than ε₂ in both, and no such range is 0.05 eV wide. Within that stretch it comes nearest at 2.61 eV, where ε is 3.3 + 12i across c and −3.3 + 12i along c.", "The remaining notes are on the crystal's structure and ground state.", "Another structure of this formula, one from Alexandria in space group Immm, lies 30 meV per atom below the crystal."]}, "run_times": {"this_property": ["r²SCAN single point with independent-particle optics (6 atoms, 810 k-points, 72 bands, k·p interpolation between the k-points): 81 s on 4 vCPUs (Intel Xeon)."]}}